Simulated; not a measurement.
{"formula": "ThTi2O6", "space_group": "C2/c", "property": "surface energy and band edges", "of": {"face": "(1 1 1)", "termination": "O, with O at 0.29 Å and TiO2 at 0.55 Å beneath it as cut"}, "method": {"name": "r²SCAN on a slab, with HSE06 for the band edges that are marked so", "program": "dft", "known_error": "In our tests on ten faces, ionisation energies were on average 0.4 eV off in HSE06 and 0.8 in r²SCAN, and up to 1.1 and 1.7 too low (MgO), and seven faces' affinities 0.3 and 0.4 eV off on average, and up to 0.9 and 1.2; the surface energy is untested."}, "notes": ["The band edges are the crystal's own, and leave out the face's states in the gap.", "The cut breaks 6.2 Th–O (2.36 to 2.48 Å) and 6.2 Ti–O (1.92 to 2.02 Å) bonds per nm², for the two new faces together.", "The slab is bare and stoichiometric. A learned potential (PET-OMat) chose its cut and starting positions, from which r²SCAN relaxed it, with its middle held. A reconstruction may have been missed.", "The values leave out spin–orbit coupling.", "The remaining notes are on the crystal's structure and ground state.", "In a wide-gap oxide of Ti, V, Nb, Ta, Mo or W, the gap in r²SCAN is typically 0 to 15% below the measured edge of absorption, by our tests."], "values": {"surface_energy_J_per_m2": 0.91, "ionisation_energy_eV": 7.25, "electron_affinity_eV": 3.59, "ionisation_energy_hse06_eV": 8.0, "electron_affinity_hse06_eV": 3.09, "gap_at_face_eV": 3.5, "filled_surface_states_above_valence_top_eV": 0.16, "tensile_surface_stress_averaged_over_directions_N_per_m": 1.1, "outer_atoms_move_out_from_slab_middle_A": {"O": -0.08}}, "structure": {"cell": {"a": 10.824, "b": 8.594, "c": 5.199, "beta": 115.1}, "sites": [["Th", "4e", 0, 0.1904, 0.25], ["Ti", "8f", 0.2308, 0.4182, 0.9409], ["O", "8f", 0.1369, 0.0413, 0.6524], ["O", "8f", 0.1406, 0.2577, 0.0317], ["O", "8f", 0.1395, 0.411, 0.5326]], "relaxed_in": "r²SCAN", "starting_structure": "a measured one from the Crystallography Open Database", "slab": {"atoms": 108, "thickness_A": 20.3, "surface_cell": {"a": 6.91, "b": 9.93, "gamma": 109.4}}}, "ground_state": {"method": "r²SCAN", "program": "dft", "energy_above_hull_meV_per_atom": 2, "magnetic_order": "none"}, "run_times": {"this_property": ["The learned potential PET-OMat, first guess at the structure, which DFT may not use (18 atoms): 10 s on 4 vCPUs (AMD EPYC).", "The learned potential PET-OMat, screening and relaxations of candidate slabs, 3 runs (at most 128 atoms): from 81 s (1 face) to 6.8 min (14 faces) on 16 vCPUs, summing to 9.8 min.", "r²SCAN relaxation in a fixed cell, 8 runs (cell with vacuum): from 28 s (36 atoms, 12 k-points, 7 steps) to 80 s (108 atoms, 6 k-points, 8 steps) on 16 vCPUs (AMD EPYC), summing to 6.6 min.", "r²SCAN single point, 10 runs (cell with vacuum): from 12 s (36 atoms, 12 k-points) to 51 s (108 atoms, 6 k-points) on 16 vCPUs, summing to 4.3 min.", "r²SCAN single point, 5 runs: from 14 s (18 atoms, 48 k-points) to 25 s (36 atoms, 6 k-points, cell with vacuum) on 4 vCPUs (AMD EPYC), summing to 93 s.", "r²SCAN single point with band energies, 4 runs (cell with vacuum): from 42 s (54 atoms, 12 k-points, bands at 29 k-points) to 89 s (108 atoms, 6 k-points, bands at 17 k-points) on 16 vCPUs, summing to 3.9 min.", "r²SCAN single point with band energies, 2 runs (18 atoms, bands at 1 k-point): 10 s (30 k-points) and 10 s (36 k-points) on 4 vCPUs (AMD EPYC).", "HSE06 single point with band energies (18 atoms, 30 k-points, bands at 7 k-points): 18 s on 16 vCPUs (AMD EPYC).", "HSE06 single point, 4 runs (cell with vacuum): from 29 s (36 atoms, 6 k-points) to 1.7 min (72 atoms, 4 k-points) on 16 vCPUs (AMD EPYC), summing to 4.3 min.", "Together these used 7.9 vCPU-hours.", "These runs were for 4 cuts of its faces together."]}}